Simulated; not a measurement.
{"formula": "NbMo3", "space_group": "P4/mmm", "property": "electric field gradients and quadrupole couplings", "method": {"name": "r²SCAN", "program": "dft", "known_error": "In our tests on 74 crystals, 83 quadrupole couplings of various elements lay typically 10% from the measured ones, and within 25% four times in five, though small ones can be far off."}, "notes": ["The gradients are for atoms at rest. Vzz is the tensor's principal value of largest size. A coupling is the size of eQVzz/h, for the isotope's tabulated quadrupole moment Q (Stone, IAEA, INDC(NDS)-0833, 2021). A site's number counts its element's sites in the structure's order."], "caution": "Some of these results are doubtful; see the notes after them.", "values": {"sites": {"Nb": {"Vzz_1e21_V_per_m2": -0.84, "asymmetry": 0.0, "Vzz_axis": "along c", "isotope": "93Nb", "quadrupole_coupling_size_MHz": 6.53, "highest_NQR_line_MHz": 1.09}, "Mo1": {"Vzz_1e21_V_per_m2": 1.37, "asymmetry": 0.0, "isotope": "95Mo", "quadrupole_coupling_size_MHz": 0.731, "highest_NQR_line_MHz": 0.219}, "Mo2": {"Vzz_1e21_V_per_m2": 1.96, "asymmetry": 0.79, "isotope": "95Mo", "quadrupole_coupling_size_MHz": 1.04, "highest_NQR_line_MHz": 0.285}}}, "structure": {"cell": {"a": 4.503, "c": 3.184}, "sites": [["Nb", "1a", 0, 0, 0], ["Mo", "1c", 0.5, 0.5, 0], ["Mo", "2e", 0, 0.5, 0.5]], "relaxed_in": "r²SCAN", "starting_structure": "a calculated one from the Alexandria database"}, "ground_state": {"method": "r²SCAN", "program": "dft", "energy_above_hull_meV_per_atom": 1, "magnetic_order": "none"}, "notes_on_the_results": {"notes": ["By Löwdin's projections, Nb's d orbitals hold 4.28 electrons, and dxy + dx²−y² − (dxz + dyz)/2 − dz² is 0.00, with z along the axis of Vzz. These counts move charge from anions to cations, so they compare only between sites with like neighbours, and to about 0.03 electron. A positive imbalance makes Vzz more positive, but uneven p orbitals, which aren't counted, often outweigh it.", "At Mo1 and Mo2, a coarser mesh of k-points may change the gradient by up to a quarter, or by 0.04 × 10²¹ V/m² where it is small."]}, "run_times": {"this_property": ["r²SCAN single point with electric field gradients (4 atoms, 15,876 k-points): 17 s on 16 vCPUs (Intel Xeon).", "r²SCAN single point with electric field gradients (4 atoms, 5,832 k-points): 21 s on 4 vCPUs (Intel Xeon).", "r²SCAN single point (4 atoms, 3,328 k-points): 25 s on 4 vCPUs (Intel Xeon).", "Together these used 7.6 vCPU-minutes."]}}